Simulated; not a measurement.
{"material": "TiN(001) on Ni₂Si(101) (Co₂Si structure)", "family": "metal films on silicides and a germanide", "design": {"metal": "TiN(001)", "substrate": "Ni2Si(101)"}, "interface": "TiN(001) on Ni₂Si(101) (Co₂Si structure)", "metal_structure": "rock salt", "model": "A clean film on a clean face, at 0 K. It is strained to a common cell with at least six of its atoms to a layer, and never to a smaller one or a multiple of that, even where the two lattices match, so it usually meets the face at many different sites. The work of adhesion is the work to part them, or twice the metal's surface energy if that is less. The contact angle follows from it by the Young–Dupré equation.", "method": "r²SCAN+rVV10 with PAW at 450 eV, in the DFT code. The learned potential PET-MAD searched for the face's reconstruction and the film's placing, and DFT relaxed the lowest that it found, with the ceramic's lower half held and the film's outer layers rigid. There is no dipole correction. Each material's crystal and surface energy, and an insulator's band edges, were calculated once beforehand, and aren't among this design's timed runs.", "check_against_measurements": {"summary": "No measurement of wetting was found for these crystals, so the values are unchecked. On insulating oxides and halides, the same method's changes were 0.73 J/m² off, against 0.84 for predicting none.", "properties": {}}, "known_limit": "The work to part is the strained film's, while the metal's surface energy is the unstrained one. The contact angle, the cap on the work of adhesion and any interface energy therefore mix the two, and may be biased where the strain changes the film's area by over 5%, as it does in this cell. The size of that bias wasn't calculated.", "warnings": ["The film is perfectly ordered, and none of its elements is let gather at a face. Its contact angle is only formal."], "work_of_adhesion_J_per_m2": 2.05, "work_to_part_J_per_m2": 2.05, "work_to_part_before_sides_relax_J_per_m2": 3.52, "work_to_part_by_PET_MAD_J_per_m2": 1.19, "contact_angle_degrees": 81, "metal_surface_energy_J_per_m2": 1.78, "ceramic_surface_energy_mean_of_both_faces_J_per_m2": 2.36, "first_layer_above_highest_ceramic_atom_angstrom": 1.91, "first_layer_to_nearest_ceramic_atom": {"N–Si": {"least_angstrom": 2.04, "mean_angstrom": 3.11}, "N–Ni": {"least_angstrom": 2.01, "mean_angstrom": 2.71}, "Ti–Si": {"least_angstrom": 2.49, "mean_angstrom": 2.79}, "Ti–Ni": {"least_angstrom": 2.47, "mean_angstrom": 2.66}}, "in_the_top_angstrom_of_a_cell_of_the_bare_face": "2 Si and 3 Ni", "area_angstrom2": 126.3, "film_principal_strains": [-0.0111, -0.0464], "angle_as_laid_between_film_shortest_in_plane_bond_and_face_shortest_repeat_degrees": 44.0, "k_mesh": [3, 2, 1], "crystals": ["Ni₂Si is indexed in Pnma, with a = 4.908 Å, b = 3.693 Å, c = 6.997 Å, as DFT relaxed it. It started from the Crystallography Open Database's entry 2310985, which PET-MAD relaxed first."], "structure_relaxed_by_PET_MAD": {"cell_angstrom": [[-8.547, 0.0, 0.0], [0.0, -14.773, 0.0], [0.0, 0.0, 30.624]], "elements": ["Si", "Si", "Si", "Si", "Ni", "Ni", "Ni", "Ni", "Ni", "Ni", "Ni", "Ni", "Ni", "Ni", "Ni", "Ni", "Si", "Si", "Si", "Si", "Ni", "Ni", "Ni", "Ni", "Ni", "Ni", "Ni", "Ni", "Si", "Si", "Si", "Si", "Ni", "Ni", "Ni", "Ni", "Ni", "Ni", "Ni", "Ni", "Ni", "Ni", "Ni", "Ni", "Si", "Si", "Si", "Si", "Si", "Si", "Si", "Si", "Ni", "Ni", "Ni", "Ni", "Ni", "Ni", "Ni", "Ni", "Ni", "Ni", "Ni", "Ni", "Si", "Si", "Si", "Si", "Ni", "Ni", "Ni", "Ni", "Ni", "Ni", "Ni", "Ni", "Si", "Si", "Si", "Si", "Ni", "Ni", "Ni", "Ni", "Ni", "Ni", "Ni", "Ni", "Ni", "Ni", "Ni", "Ni", "Si", "Si", "Si", "Si", "Si", "Si", "Si", "Si", "Ni", "Ni", "Ni", "Ni", "Ni", "Ni", "Ni", "Ni", "Ni", "Ni", "Ni", "Ni", "Si", "Si", "Si", "Si", "Ni", "Ni", "Ni", "Ni", "Ni", "Ni", "Ni", "Ni", "Si", "Si", "Si", "Si", "Ni", "Ni", "Ni", "Ni", "Ni", "Ni", "Ni", "Ni", "Ni", "Ni", "Ni", "Ni", "Si", "Si", "Si", "Si", "Ti", "Ti", "Ti", "Ti", "Ti", "Ti", "Ti", "Ti", "Ti", "Ti", "Ti", "Ti", "Ti", "Ti", "Ti", "N", "N", "N", "N", "N", "N", "N", "N", "N", "N", "N", "N", "N", "N", "N", "Ti", "Ti", "Ti", "Ti", "Ti", "Ti", "Ti", "Ti", "Ti", "Ti", "Ti", "Ti", "Ti", "Ti", "Ti", "N", "N", "N", "N", "N", "N", "N", "N", "N", "N", "N", "N", "N", "N", "N", "Ti", "Ti", "Ti", "Ti", "Ti", "Ti", "Ti", "Ti", "Ti", "Ti", "Ti", "Ti", "Ti", "Ti", "Ti", "N", "N", "N", "N", "N", "N", "N", "N", "N", "N", "N", "N", "N", "N", "N", "Ti", "Ti", "Ti", "Ti", "Ti", "Ti", "Ti", "Ti", "Ti", "Ti", "Ti", "Ti", "Ti", "Ti", "Ti", "N", "N", "N", "N", "N", "N", "N", "N", "N", "N", "N", "N", "N", "N", "N"], "positions_angstrom": [[-4.565, -10.158, 5.5], [-4.565, -6.465, 5.5], [-4.565, -2.772, 5.5], [-4.565, -13.852, 5.5], [-2.954, -8.312, 5.728], [-2.954, -4.619, 5.728], [-2.954, -0.926, 5.728], [-2.954, -12.005, 5.728], [-6.806, -10.158, 6.047], [-6.806, -6.465, 6.047], [-6.806, -2.772, 6.047], [-6.806, -13.851, 6.047], [-0.358, -8.312, 5.968], [-0.358, -4.619, 5.968], [-0.358, -0.926, 5.968], [-0.358, -12.005, 5.968], [-1.615, -10.159, 5.98], [-1.615, -6.465, 5.98], [-1.615, -2.772, 5.98], [-1.615, -13.852, 5.98], [-5.164, -8.312, 6.659], [-5.164, -4.618, 6.659], [-5.164, -0.925, 6.659], [-5.164, -12.005, 6.659], [-3.466, -10.158, 7.516], [-3.466, -6.464, 7.516], [-3.466, -2.771, 7.516], [-3.466, -13.851, 7.516], [-7.253, -8.311, 7.457], [-7.253, -4.617, 7.457], [-7.253, -0.924, 7.457], [-7.253, -12.004, 7.457], [-0.068, -10.157, 7.761], [-0.068, -6.464, 7.761], [-0.068, -2.771, 7.761], [-0.068, -13.851, 7.761], [-1.872, -8.31, 7.993], [-1.872, -4.617, 7.993], [-1.872, -0.924, 7.993], [-1.872, -12.003, 7.993], [-5.942, -10.157, 8.396], [-5.942, -6.464, 8.396], [-5.942, -2.771, 8.396], [-5.942, -13.85, 8.396], [-4.159, -8.31, 8.668], [-4.159, -4.617, 8.668], [-4.159, -0.924, 8.668], [-4.159, -12.004, 8.668], [-1.65, -10.157, 9.381], [-1.65, -6.463, 9.381], [-1.65, -2.77, 9.381], [-1.65, -13.85, 9.381], [-8.43, -8.31, 9.55], [-8.43, -4.617, 9.55], [-8.43, -0.924, 9.55], [-8.43, -12.003, 9.55], [-3.958, -10.157, 10.061], [-3.958, -6.463, 10.061], [-3.958, -2.77, 10.061], [-3.958, -13.85, 10.061], [-5.89, -8.31, 10.109], [-5.89, -4.617, 10.109], [-5.89, -0.924, 10.109], [-5.89, -12.003, 10.109], [-7.248, -10.156, 10.306], [-7.248, -6.463, 10.306], [-7.248, -2.77, 10.306], [-7.248, -13.85, 10.306], [-2.325, -8.31, 10.574], [-2.325, -4.616, 10.574], [-2.325, -0.923, 10.574], [-2.325, -12.003, 10.574], [-0.684, -10.143, 11.447], [-0.675, -6.463, 11.46], [-0.684, -2.783, 11.446], [-0.714, -13.849, 11.459], [-4.294, -8.297, 11.791], [-4.293, -4.627, 11.793], [-4.303, -0.942, 11.783], [-4.303, -11.982, 11.782], [-5.671, -10.12, 11.948], [-5.674, -6.462, 11.989], [-5.67, -2.805, 11.944], [-5.673, -13.849, 12.02], [-7.573, -8.294, 12.005], [-7.574, -4.632, 12.007], [-7.6, -0.972, 11.962], [-7.599, -11.952, 11.962], [-3.024, -10.126, 12.387], [-3.02, -6.463, 12.346], [-3.023, -2.797, 12.388], [-3.062, -13.85, 12.368], [-1.267, -8.34, 12.707], [-1.268, -4.586, 12.71], [-1.33, -0.948, 12.692], [-1.327, -11.977, 12.692], [-7.493, -10.116, 13.423], [-7.482, -6.464, 13.475], [-7.488, -2.806, 13.419], [-7.671, -13.848, 13.21], [-5.722, -8.309, 13.714], [-5.72, -4.613, 13.714], [-5.748, -1.045, 13.66], [-5.749, -11.882, 13.661], [-1.304, -10.158, 14.288], [-1.183, -6.467, 14.041], [-1.307, -2.763, 14.288], [-1.37, -13.848, 14.197], [-3.05, -8.294, 14.084], [-3.053, -4.628, 14.084], [-3.153, -0.951, 14.053], [-3.154, -11.97, 14.046], [-4.337, -10.129, 14.554], [-4.346, -6.46, 14.381], [-4.338, -2.791, 14.562], [-4.354, -13.846, 14.406], [-8.139, -8.347, 14.768], [-8.144, -4.577, 14.749], [-8.206, -0.908, 14.515], [-8.208, -12.018, 14.519], [-6.447, -10.086, 15.492], [-6.331, -6.463, 15.455], [-6.455, -2.835, 15.493], [-6.492, -13.847, 15.08], [-1.636, -8.472, 15.958], [-1.64, -4.435, 15.959], [-1.671, -0.772, 15.754], [-1.682, -12.148, 15.754], [-2.988, -10.422, 16.554], [-2.695, -6.454, 15.993], [-2.997, -2.482, 16.565], [-3.082, -13.852, 16.578], [-4.545, -8.315, 15.987], [-4.55, -4.603, 15.99], [-4.761, -0.837, 15.899], [-4.752, -12.079, 15.9], [-0.291, -10.6, 16.69], [-0.136, -6.453, 16.313], [-0.296, -2.335, 16.688], [-0.253, -13.84, 16.649], [-6.664, -8.208, 16.738], [-6.676, -4.717, 16.734], [-6.922, -0.822, 16.38], [-6.913, -12.097, 16.38], [-4.821, -12.359, 18.495], [-4.763, -9.398, 18.588], [-4.717, -6.461, 18.081], [-4.765, -3.525, 18.587], [-4.821, -15.338, 18.48], [-1.921, -12.331, 18.528], [-1.908, -9.352, 18.724], [-1.919, -6.46, 18.504], [-1.909, -3.568, 18.723], [-1.92, -15.359, 18.536], [-7.616, -12.365, 18.8], [-7.618, -9.448, 18.852], [-7.674, -6.458, 18.722], [-7.62, -3.475, 18.851], [-7.616, -15.328, 18.802], [-6.173, -10.868, 18.833], [-6.214, -7.908, 18.635], [-6.215, -5.012, 18.636], [-6.173, -2.054, 18.833], [-6.177, -13.849, 18.815], [-3.343, -10.856, 18.583], [-3.373, -7.889, 18.784], [-3.373, -5.032, 18.783], [-3.344, -2.063, 18.59], [-3.348, -13.848, 18.586], [-0.485, -10.859, 18.688], [-0.515, -7.934, 18.813], [-0.515, -4.987, 18.817], [-0.485, -2.062, 18.686], [-0.486, -13.847, 18.657], [-6.17, -13.846, 20.885], [-6.176, -10.891, 20.894], [-6.187, -7.921, 20.863], [-6.188, -4.998, 20.865], [-6.175, -2.029, 20.894], [-3.341, -13.846, 20.834], [-3.352, -10.892, 20.856], [-3.369, -7.915, 20.853], [-3.369, -5.004, 20.854], [-3.352, -2.026, 20.854], [-0.519, -13.845, 20.883], [-0.514, -10.896, 20.9], [-0.511, -7.928, 20.901], [-0.512, -4.992, 20.903], [-0.514, -2.023, 20.901], [-4.753, -12.37, 20.802], [-4.767, -9.403, 20.799], [-4.782, -6.46, 20.886], [-4.767, -3.518, 20.799], [-4.753, -15.323, 20.804], [-1.93, -12.367, 20.758], [-1.935, -9.412, 20.832], [-1.933, -6.46, 20.839], [-1.936, -3.508, 20.833], [-1.93, -15.325, 20.758], [-7.618, -12.372, 20.868], [-7.619, -9.412, 20.886], [-7.62, -6.46, 20.842], [-7.62, -3.508, 20.887], [-7.618, -15.322, 20.869], [-4.773, -12.369, 23.011], [-4.773, -9.414, 23.011], [-4.773, -6.46, 23.011], [-4.773, -3.505, 23.011], [-4.773, -15.324, 23.011], [-1.924, -12.369, 23.011], [-1.924, -9.414, 23.011], [-1.924, -6.46, 23.011], [-1.924, -3.505, 23.011], [-1.924, -15.324, 23.011], [-7.622, -12.369, 23.011], [-7.622, -9.414, 23.011], [-7.622, -6.46, 23.011], [-7.622, -3.505, 23.011], [-7.622, -15.324, 23.011], [-6.197, -10.892, 23.011], [-6.197, -7.937, 23.011], [-6.197, -4.983, 23.011], [-6.197, -2.028, 23.011], [-6.197, -13.846, 23.011], [-3.348, -10.892, 23.011], [-3.348, -7.937, 23.011], [-3.348, -4.983, 23.011], [-3.348, -2.028, 23.011], [-3.348, -13.846, 23.011], [-0.5, -10.892, 23.011], [-0.5, -7.937, 23.011], [-0.5, -4.983, 23.011], [-0.5, -2.028, 23.011], [-0.5, -13.846, 23.011], [-6.197, -13.846, 25.124], [-6.197, -10.892, 25.124], [-6.197, -7.937, 25.124], [-6.197, -4.983, 25.124], [-6.197, -2.028, 25.124], [-3.348, -13.846, 25.124], [-3.348, -10.892, 25.124], [-3.348, -7.937, 25.124], [-3.348, -4.983, 25.124], [-3.348, -2.028, 25.124], [-0.5, -13.846, 25.124], [-0.5, -10.892, 25.124], [-0.5, -7.937, 25.124], [-0.5, -4.983, 25.124], [-0.5, -2.028, 25.124], [-4.773, -12.369, 25.124], [-4.773, -9.414, 25.124], [-4.773, -6.46, 25.124], [-4.773, -3.505, 25.124], [-4.773, -15.324, 25.124], [-1.924, -12.369, 25.124], [-1.924, -9.414, 25.124], [-1.924, -6.46, 25.124], [-1.924, -3.505, 25.124], [-1.924, -15.324, 25.124], [-7.622, -12.369, 25.124], [-7.622, -9.414, 25.124], [-7.622, -6.46, 25.124], [-7.622, -3.505, 25.124], [-7.622, -15.324, 25.124]]}, "structure_relaxed_by_DFT": {"cell_angstrom": [[-8.547, 0.0, 0.0], [0.0, -14.773, 0.0], [0.0, 0.0, 30.624]], "elements": ["Si", "Si", "Si", "Si", "Ni", "Ni", "Ni", "Ni", "Ni", "Ni", "Ni", "Ni", "Ni", "Ni", "Ni", "Ni", "Si", "Si", "Si", "Si", "Ni", "Ni", "Ni", "Ni", "Ni", "Ni", "Ni", "Ni", "Si", "Si", "Si", "Si", "Ni", "Ni", "Ni", "Ni", "Ni", "Ni", "Ni", "Ni", "Ni", "Ni", "Ni", "Ni", "Si", "Si", "Si", "Si", "Si", "Si", "Si", "Si", "Ni", "Ni", "Ni", "Ni", "Ni", "Ni", "Ni", "Ni", "Ni", "Ni", "Ni", "Ni", "Si", "Si", "Si", "Si", "Ni", "Ni", "Ni", "Ni", "Ni", "Ni", "Ni", "Ni", "Si", "Si", "Si", "Si", "Ni", "Ni", "Ni", "Ni", "Ni", "Ni", "Ni", "Ni", "Ni", "Ni", "Ni", "Ni", "Si", "Si", "Si", "Si", "Si", "Si", "Si", "Si", "Ni", "Ni", "Ni", "Ni", "Ni", "Ni", "Ni", "Ni", "Ni", "Ni", "Ni", "Ni", "Si", "Si", "Si", "Si", "Ni", "Ni", "Ni", "Ni", "Ni", "Ni", "Ni", "Ni", "Si", "Si", "Si", "Si", "Ni", "Ni", "Ni", "Ni", "Ni", "Ni", "Ni", "Ni", "Ni", "Ni", "Ni", "Ni", "Si", "Si", "Si", "Si", "Ti", "Ti", "Ti", "Ti", "Ti", "Ti", "Ti", "Ti", "Ti", "Ti", "Ti", "Ti", "Ti", "Ti", "Ti", "N", "N", "N", "N", "N", "N", "N", "N", "N", "N", "N", "N", "N", "N", "N", "Ti", "Ti", "Ti", "Ti", "Ti", "Ti", "Ti", "Ti", "Ti", "Ti", "Ti", "Ti", "Ti", "Ti", "Ti", "N", "N", "N", "N", "N", "N", "N", "N", "N", "N", "N", "N", "N", "N", "N", "Ti", "Ti", "Ti", "Ti", "Ti", "Ti", "Ti", "Ti", "Ti", "Ti", "Ti", "Ti", "Ti", "Ti", "Ti", "N", "N", "N", "N", "N", "N", "N", "N", "N", "N", "N", "N", "N", "N", "N", "Ti", "Ti", "Ti", "Ti", "Ti", "Ti", "Ti", "Ti", "Ti", "Ti", "Ti", "Ti", "Ti", "Ti", "Ti", "N", "N", "N", "N", "N", "N", "N", "N", "N", "N", "N", "N", "N", "N", "N"], "positions_angstrom": [[-4.565, -10.158, 5.5], [-4.565, -6.465, 5.5], [-4.565, -2.772, 5.5], [-4.565, -13.852, 5.5], [-2.954, -8.312, 5.728], [-2.954, -4.619, 5.728], [-2.954, -0.926, 5.728], [-2.954, -12.005, 5.728], [-6.806, -10.158, 6.047], [-6.806, -6.465, 6.047], [-6.806, -2.772, 6.047], [-6.806, -13.851, 6.047], [-0.358, -8.312, 5.968], [-0.358, -4.619, 5.968], [-0.358, -0.926, 5.968], [-0.358, -12.005, 5.968], [-1.615, -10.159, 5.98], [-1.615, -6.465, 5.98], [-1.615, -2.772, 5.98], [-1.615, -13.852, 5.98], [-5.164, -8.312, 6.659], [-5.164, -4.618, 6.659], [-5.164, -0.925, 6.659], [-5.164, -12.005, 6.659], [-3.466, -10.158, 7.516], [-3.466, -6.464, 7.516], [-3.466, -2.771, 7.516], [-3.466, -13.851, 7.516], [-7.253, -8.311, 7.457], [-7.253, -4.617, 7.457], [-7.253, -0.924, 7.457], [-7.253, -12.004, 7.457], [-0.068, -10.157, 7.761], [-0.068, -6.464, 7.761], [-0.068, -2.771, 7.761], [-0.068, -13.851, 7.761], [-1.872, -8.31, 7.993], [-1.872, -4.617, 7.993], [-1.872, -0.924, 7.993], [-1.872, -12.003, 7.993], [-5.942, -10.157, 8.396], [-5.942, -6.464, 8.396], [-5.942, -2.771, 8.396], [-5.942, -13.85, 8.396], [-4.159, -8.31, 8.668], [-4.159, -4.617, 8.668], [-4.159, -0.924, 8.668], [-4.159, -12.004, 8.668], [-1.65, -10.157, 9.381], [-1.65, -6.463, 9.381], [-1.65, -2.77, 9.381], [-1.65, -13.85, 9.381], [-8.43, -8.31, 9.55], [-8.43, -4.617, 9.55], [-8.43, -0.924, 9.55], [-8.43, -12.003, 9.55], [-3.958, -10.157, 10.061], [-3.958, -6.463, 10.061], [-3.958, -2.77, 10.061], [-3.958, -13.85, 10.061], [-5.89, -8.31, 10.109], [-5.89, -4.617, 10.109], [-5.89, -0.924, 10.109], [-5.89, -12.003, 10.109], [-7.248, -10.156, 10.306], [-7.248, -6.463, 10.306], [-7.248, -2.77, 10.306], [-7.248, -13.85, 10.306], [-2.325, -8.31, 10.574], [-2.325, -4.616, 10.574], [-2.325, -0.923, 10.574], [-2.325, -12.003, 10.574], [-0.696, -10.143, 11.448], [-0.687, -6.463, 11.442], [-0.696, -2.783, 11.448], [-0.709, -13.849, 11.461], [-4.295, -8.291, 11.751], [-4.295, -4.634, 11.751], [-4.302, -0.946, 11.75], [-4.303, -11.98, 11.75], [-5.671, -10.115, 11.93], [-5.673, -6.463, 11.964], [-5.671, -2.81, 11.929], [-5.663, -13.849, 11.984], [-7.587, -8.286, 12.015], [-7.587, -4.64, 12.016], [-7.61, -0.976, 11.961], [-7.609, -11.949, 11.962], [-3.072, -10.112, 12.415], [-3.06, -6.462, 12.387], [-3.072, -2.814, 12.415], [-3.083, -13.849, 12.373], [-1.301, -8.333, 12.672], [-1.302, -4.592, 12.673], [-1.344, -0.948, 12.667], [-1.344, -11.976, 12.667], [-7.437, -10.118, 13.412], [-7.398, -6.464, 13.483], [-7.435, -2.805, 13.411], [-7.606, -13.849, 13.207], [-5.65, -8.302, 13.691], [-5.649, -4.623, 13.691], [-5.7, -1.034, 13.623], [-5.7, -11.891, 13.623], [-1.248, -10.158, 14.219], [-1.131, -6.464, 13.996], [-1.25, -2.765, 14.219], [-1.318, -13.849, 14.14], [-2.989, -8.292, 14.144], [-2.989, -4.632, 14.146], [-3.125, -0.959, 14.061], [-3.124, -11.966, 14.061], [-4.304, -10.127, 14.574], [-4.285, -6.462, 14.468], [-4.305, -2.798, 14.576], [-4.308, -13.848, 14.407], [-8.109, -8.343, 14.689], [-8.111, -4.582, 14.679], [-8.174, -0.912, 14.486], [-8.173, -12.012, 14.485], [-6.422, -10.095, 15.464], [-6.277, -6.463, 15.468], [-6.425, -2.83, 15.465], [-6.45, -13.849, 15.073], [-1.561, -8.499, 15.982], [-1.559, -4.422, 15.983], [-1.637, -0.772, 15.729], [-1.636, -12.152, 15.729], [-2.988, -10.45, 16.521], [-2.6, -6.46, 16.002], [-2.99, -2.473, 16.522], [-3.052, -13.848, 16.548], [-4.544, -8.328, 16.017], [-4.548, -4.597, 16.018], [-4.759, -0.822, 15.887], [-4.758, -12.101, 15.887], [-0.282, -10.574, 16.645], [-0.068, -6.455, 16.244], [-0.284, -2.349, 16.645], [-0.214, -13.849, 16.588], [-6.704, -8.217, 16.693], [-6.709, -4.71, 16.693], [-6.913, -0.829, 16.346], [-6.912, -12.095, 16.346], [-4.809, -12.358, 18.355], [-4.745, -9.397, 18.472], [-4.706, -6.461, 18.087], [-4.746, -3.526, 18.47], [-4.81, -15.338, 18.345], [-1.901, -12.334, 18.457], [-1.884, -9.368, 18.637], [-1.897, -6.461, 18.395], [-1.884, -3.555, 18.637], [-1.901, -15.361, 18.457], [-7.614, -12.366, 18.721], [-7.6, -9.445, 18.748], [-7.657, -6.461, 18.668], [-7.6, -3.478, 18.747], [-7.614, -15.329, 18.721], [-6.151, -10.865, 18.777], [-6.177, -7.894, 18.634], [-6.176, -5.03, 18.635], [-6.151, -2.058, 18.777], [-6.149, -13.848, 18.762], [-3.332, -10.868, 18.56], [-3.345, -7.891, 18.739], [-3.345, -5.032, 18.739], [-3.332, -2.055, 18.561], [-3.341, -13.848, 18.564], [-0.467, -10.864, 18.623], [-0.497, -7.927, 18.789], [-0.498, -4.996, 18.789], [-0.468, -2.058, 18.623], [-0.466, -13.848, 18.596], [-6.147, -13.848, 20.797], [-6.151, -10.899, 20.81], [-6.166, -7.928, 20.75], [-6.166, -4.994, 20.749], [-6.151, -2.024, 20.809], [-3.329, -13.848, 20.736], [-3.335, -10.897, 20.762], [-3.347, -7.918, 20.768], [-3.348, -5.004, 20.768], [-3.335, -2.025, 20.762], [-0.501, -13.848, 20.799], [-0.494, -10.894, 20.803], [-0.499, -7.926, 20.817], [-0.499, -4.996, 20.817], [-0.494, -2.029, 20.803], [-4.736, -12.37, 20.772], [-4.746, -9.408, 20.755], [-4.76, -6.461, 20.826], [-4.746, -3.515, 20.754], [-4.736, -15.326, 20.773], [-1.91, -12.369, 20.71], [-1.919, -9.414, 20.777], [-1.918, -6.461, 20.809], [-1.919, -3.509, 20.777], [-1.91, -15.326, 20.71], [-7.6, -12.374, 20.814], [-7.598, -9.411, 20.816], [-7.602, -6.461, 20.801], [-7.598, -3.511, 20.816], [-7.6, -15.322, 20.814], [-4.752, -12.37, 22.952], [-4.752, -9.416, 22.952], [-4.752, -6.461, 22.952], [-4.752, -3.506, 22.952], [-4.752, -15.325, 22.952], [-1.903, -12.37, 22.952], [-1.903, -9.416, 22.952], [-1.903, -6.461, 22.952], [-1.903, -3.506, 22.952], [-1.903, -15.325, 22.952], [-7.6, -12.37, 22.952], [-7.6, -9.416, 22.952], [-7.6, -6.461, 22.952], [-7.6, -3.506, 22.952], [-7.6, -15.325, 22.952], [-6.176, -10.893, 22.952], [-6.176, -7.938, 22.952], [-6.176, -4.984, 22.952], [-6.176, -2.029, 22.952], [-6.176, -13.848, 22.952], [-3.327, -10.893, 22.952], [-3.327, -7.938, 22.952], [-3.327, -4.984, 22.952], [-3.327, -2.029, 22.952], [-3.327, -13.848, 22.952], [-0.478, -10.893, 22.952], [-0.478, -7.938, 22.952], [-0.478, -4.984, 22.952], [-0.478, -2.029, 22.952], [-0.478, -13.848, 22.952], [-6.176, -13.848, 25.064], [-6.176, -10.893, 25.064], [-6.176, -7.938, 25.064], [-6.176, -4.984, 25.064], [-6.176, -2.029, 25.064], [-3.327, -13.848, 25.064], [-3.327, -10.893, 25.064], [-3.327, -7.938, 25.064], [-3.327, -4.984, 25.064], [-3.327, -2.029, 25.064], [-0.478, -13.848, 25.064], [-0.478, -10.893, 25.064], [-0.478, -7.938, 25.064], [-0.478, -4.984, 25.064], [-0.478, -2.029, 25.064], [-4.752, -12.37, 25.064], [-4.752, -9.416, 25.064], [-4.752, -6.461, 25.064], [-4.752, -3.506, 25.064], [-4.752, -15.325, 25.064], [-1.903, -12.37, 25.064], [-1.903, -9.416, 25.064], [-1.903, -6.461, 25.064], [-1.903, -3.506, 25.064], [-1.903, -15.325, 25.064], [-7.6, -12.37, 25.064], [-7.6, -9.416, 25.064], [-7.6, -6.461, 25.064], [-7.6, -3.506, 25.064], [-7.6, -15.325, 25.064]]}, "run_times": ["search of a film's placings with PET-MAD (264 atoms): 338 s on 16 vCPUs (Intel Xeon).", "r²SCAN+rVV10 relaxation of a slab (264 atoms): 857 s on 60 vCPUs (AMD EPYC).", "r²SCAN+rVV10 relaxation of a slab, 4 runs (120 to 144 atoms): 92 to 2,773 s each on 16 vCPUs (AMD EPYC, Intel Xeon)."]}